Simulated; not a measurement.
{"formula": "MgAlBO4", "space_group": "Pnma", "property": "surface energy and band edges", "of": {"face": "(1 0 0)", "termination": "Mg, with 2 O at 0.74 Å beneath it as cut"}, "method": {"name": "r²SCAN on a slab, with HSE06 for the band edges that are marked so", "program": "dft", "known_error": "In our tests on ten faces, ionisation energies were on average 0.4 eV off in HSE06 and 0.8 in r²SCAN, and up to 1.1 and 1.7 too low (MgO), and seven faces' affinities 0.3 and 0.4 eV off on average, and up to 0.9 and 1.2; the surface energy is untested."}, "notes": ["The band edges are the crystal's own, and leave out the face's states in the gap.", "The cut breaks 24.5 Mg–O (2.11 to 2.20 Å) bonds per nm², for the two new faces together.", "The slab is bare and stoichiometric. A learned potential (PET-OMat) chose its cut and starting positions, from which r²SCAN relaxed it, with its middle held. A reconstruction may have been missed.", "The remaining notes are on the crystal's structure and ground state.", "The gap in r²SCAN is typically 20 to 30% too narrow, by our tests."], "caution": "Some of these results are doubtful; see the notes after them.", "structure": {"cell": {"a": 9.867, "b": 5.673, "c": 4.325}, "sites": [["Mg", "4c", 0.2243, 0.25, 0.4858], ["Al", "4a", 0, 0, 0], ["B", "4c", 0.4128, 0.25, 0.9086], ["O", "4c", 0.056, 0.25, 0.756], ["O", "4c", 0.4193, 0.25, 0.2404], ["O", "8d", 0.1489, 0.5387, 0.2649]], "relaxed_in": "r²SCAN", "starting_structure": "a measured one from the Crystallography Open Database", "slab": {"atoms": 84, "thickness_A": 29.6, "surface_cell": {"a": 4.33, "b": 5.67, "gamma": 90.0}}}, "values": {"surface_energy_J_per_m2": 1.5, "ionisation_energy_eV": 5.65, "electron_affinity_eV": -1.51, "ionisation_energy_hse06_eV": 6.45, "electron_affinity_hse06_eV": -1.8, "gap_at_face_eV": 4.41, "filled_surface_states_above_valence_top_eV": 0.52, "empty_surface_states_below_conduction_bottom_eV": 2.23, "tensile_surface_stress_averaged_over_directions_N_per_m": -4.3, "outer_atoms_move_out_from_slab_middle_A": {"Mg": -0.46}}, "ground_state": {"method": "r²SCAN", "program": "dft", "energy_above_hull_meV_per_atom": 0, "magnetic_order": "none"}, "notes_on_the_results": {"notes": ["The lowest of the face's empty states lies only 0.72 eV under the vacuum level, and so may reach well outside the face.", "The gap is wider than any in our tests, so the band edges may be off by more than in those."]}, "run_times": {"this_property": ["The learned potential PET-OMat, first guess at the structure, which DFT may not use (28 atoms): 13 s on 4 vCPUs (AMD EPYC).", "The learned potential PET-OMat, screening and relaxations of candidate slabs, 5 runs: from 10 s (at most 128 atoms) to 9.0 min (at most 128 atoms, 12 faces) on 16 vCPUs, summing to 19 min.", "r²SCAN relaxation in a fixed cell (56 atoms, 12 k-points, cell with vacuum, 6 steps): 60 s on 4 vCPUs (Intel Xeon 6975P-C).", "r²SCAN relaxation in a fixed cell, 7 runs (cell with vacuum): from 25 s (84 atoms, 12 k-points, 4 steps) to 4.2 min (224 atoms, 4 k-points, 8 steps) on 16 vCPUs (Intel Xeon), summing to 12 min.", "r²SCAN single point, 5 runs: from 11 s (28 atoms, 60 k-points) to 41 s (56 atoms, 20 k-points, cell with vacuum) on 4 vCPUs, summing to 1.9 min.", "r²SCAN single point, 10 runs (cell with vacuum): from 36 s (84 atoms, 10 k-points) to 1.7 min (140 atoms, 10 k-points) on 16 vCPUs (Intel Xeon), summing to 9.6 min.", "r²SCAN single point with band energies, 4 runs (cell with vacuum): from 95 s (84 atoms, 20 k-points, bands at 33 k-points) to 3.4 min (224 atoms, 4 k-points, bands at 14 k-points) on 16 vCPUs, summing to 9.9 min.", "r²SCAN single point with band energies, 2 runs (28 atoms, bands at 1 k-point): 11 s (30 k-points) and 13 s (32 k-points) on 4 vCPUs (Intel Xeon).", "HSE06 single point with band energies (28 atoms, 30 k-points, bands at 3 k-points): 28 s on 16 vCPUs (Intel Xeon).", "HSE06 single point, 4 runs (cell with vacuum): from 64 s (84 atoms, 6 k-points) to 7.7 min (140 atoms, 4 k-points) on 16 vCPUs, summing to 15 min.", "Together these used 18 vCPU-hours.", "These runs were for 4 cuts of its faces together."]}}